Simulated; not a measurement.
{"formula": "Li2AmBr6", "space_group": "P-31m", "property": "altermagnetism and spin splitting", "method": {"name": "r²SCAN+rVV10", "program": "dft", "known_error": "Its classing of a given order agreed with a second analysis for all 137 antiferromagnets in our tests, so it is as sure as the calculated order and structure."}, "notes": ["These values belong to the calculated collinear order, which may well not be the real one, and another order would have others.", "The values leave out spin–orbit coupling.", "The remaining notes are on the crystal's structure and ground state.", "Nearly all the compounds of Am from which the hull is built are copies of like elements' compounds, so a missing competing phase is likelier than usual.", "A partly filled 5f shell has several states in r²SCAN, and a calculation can end in one that is up to 0.1 eV per atom above the lowest, with another gap and another ranking of the magnetic orders. In our tests against measurement, r²SCAN bound trivalent americium too weakly, by about 0.8 eV for each Am atom, and tetravalent by 0.4. So it can make americium divalent where it really isn't.", "The moments on americium are the spins alone, without the orbital moment, which opposes the spin and is usually as large or larger. The real moments on americium, and their order, may be quite different, or they may vanish.", "r²SCAN puts the filled 5f levels of americium too high and the empty ones too low, so the real gap may be much wider than r²SCAN's, as it was by 1.5 to 2 eV in our tests of three dioxides.", "r²SCAN+rVV10 can choose the wrong magnetic order, or give one to a crystal that really has none."], "caution": "The crystal's structure or ground state is in some doubt; see the notes after the results.", "values": {"is_altermagnet": false, "largest_spin_moment_within_a_sphere_μB": 5.41}, "structure": {"cell": {"a": 6.853, "c": 6.185}, "sites": [["Li", "2c", "1/3", "2/3", 0], ["Am", "1a", 0, 0, 0], ["Br", "6k", 0.3379, 0, 0.2454]], "relaxed_in": "r²SCAN+rVV10", "starting_structure": "a calculated one, made by putting other elements into a structure from the Materials Project or the Crystallography Open Database, with its cell estimated from like compounds, by learned potentials and a fit to DFT's volumes"}, "ground_state": {"method": "r²SCAN+rVV10", "program": "dft", "energy_above_hull_meV_per_atom": 44, "magnetic_order": "antiferromagnetic"}, "notes_on_the_results": {"notes": ["In the calculated order, spins are parallel out to 6.18 Å, and opposed in 2/3 of the Am–Am pairs at 6.85 Å and in 2/3 at 9.23 Å. The real crystal's pattern can be another.", "It isn't an altermagnet, since a translation takes one spin's atoms to the other's, which makes the two spins' bands the same at every k-point. None of the orders that were searched is one.", "The remaining notes are on the crystal's structure and ground state.", "In its magnetic order, a distortion strains the crystal by up to 1.8% and shifts atoms by up to 0.03 Å, which is averaged out in the structure that is given."]}}